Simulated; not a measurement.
{"formula": "TlCuPuSe2S", "space_group": "P2_1/m", "property": "electric field gradients and quadrupole couplings", "method": {"name": "r²SCAN+rVV10", "program": "dft", "known_error": "In our tests on 74 crystals, none a known magnet or with a U, 83 quadrupole couplings lay typically 10% from the measured ones, but small ones can be far off, and in four salts with nearly degenerate d orbitals Fe's Mössbauer splittings were mostly 1.6 to 3 times too large."}, "notes": ["Spin–orbit coupling is left out, which can move the gradients at and beside Tl and Pu. In our tests it moved some heavy elements' by next to nothing, and Bi's in Bi₂Se₃ by over half.", "The gradients are those of the magnetic state, whose order, uneven filling of the orbitals or slight distortion can give a site a gradient or an asymmetry that the structure's symmetry forbids.", "The remaining notes are on the crystal's structure and ground state.", "A partly filled 5f shell has several states in r²SCAN, and a calculation can end in one that is up to 0.1 eV per atom above the lowest, with another gap and another ranking of the magnetic orders.", "r²SCAN puts the filled 5f levels of plutonium too high and the empty ones too low, which can close a gap.", "r²SCAN+rVV10 can give a metal moments that are too large, or that the real one lacks, and can choose the wrong order."], "caution": "Some of these results are doubtful; see the notes after them.", "structure": {"cell": {"a": 8.829, "b": 3.982, "c": 9.274, "beta": 106.74}, "sites": [["Tl", "2e", 0.2932, 0.25, 0.2643], ["Cu", "2e", 0.423, 0.25, 0.9113], ["Pu", "2e", 0.8251, 0.25, 0.343], ["Se", "2e", 0.3973, 0.25, 0.6396], ["Se", "2e", 0.7096, 0.25, 0.028], ["S", "2e", 0.9579, 0.25, 0.6467]], "relaxed_in": "r²SCAN+rVV10", "starting_structure": "a calculated one from the Open Quantum Materials Database"}, "values": {"sites": null}, "ground_state": {"method": "r²SCAN+rVV10", "program": "dft", "energy_above_hull_meV_per_atom": 40, "magnetic_order": "antiferromagnetic"}, "notes_on_the_results": {"notes": ["The gradients are for atoms at rest. Vzz is the tensor's principal value of largest size, in 10²¹ V/m², and η its asymmetry. C_Q is the size of eQVzz/h, for ⁶³Cu, which has spin 3/2 and Q = −220 mb (Stone, IAEA, INDC(NDS)-0833, 2021). A site's number counts its element's sites in the structure's order. None is given as a value, since a gradient at Cu didn't settle.", "The gradient at Cu didn't settle, since its Vzz of about −0.86 changes by 1.13 on a coarser mesh of k-points.", "Vzz at other sites: Tl −1.22, Pu +14.7, Se1 +8.71 (with η = 0.86, so of unsure sign), Se2 +12.2, S +1.49. Vzz at Tl, Se and S is unsure, since it changes much with the k-points. Vzz at Pu is unsure, since the f shell may be partly filled, and this calculation can't be relied on for which of its orbitals are filled.", "At another element's site that isn't called unsure, a coarser mesh of k-points may change the gradient by up to a quarter, or by 0.04 × 10²¹ V/m² where it is small.", "The remaining notes are on the crystal's structure and ground state.", "The crystal's relaxation moved far from the starting structure.", "The ground state's moments on plutonium are the spins alone, without the orbital moments that spin–orbit coupling brings. The real moments on plutonium, and their order, may be quite different, or they may vanish.", "Spin–orbit coupling takes the ground state's density of states at the Fermi level from 0.34 to 0.44 per eV per atom."]}, "run_times": {"this_property": ["r²SCAN+rVV10 single point with electric field gradients (24 atoms, 320 k-points, spin-polarised): 15 min on 16 vCPUs (Intel Xeon).", "r²SCAN+rVV10 single point with electric field gradients (24 atoms, 162 k-points, spin-polarised): 14 min on 32 vCPUs (Intel Xeon).", "Together these used 12 vCPU-hours."]}}